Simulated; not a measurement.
{"formula": "Ca10Sn6F", "space_group": "I-42m", "property": "optical response and colour of a metal", "method": {"name": "r²SCAN", "program": "dft", "known_error": "In our tests on 21 metals, its reflectance near 633 nm missed the measured one by 4 percentage points in the median, but by 19 to 28 in copper, TiN and AuAl₂, and in an earlier test by 38 in VN."}, "notes": ["The spectrum is that of independent particles, without local fields or spin–orbit coupling. The free electrons' damping isn't calculated, but taken as 0.1 eV. The transitions between bands are smeared by 0.1 eV, and their lifetimes, which would smooth peaks and dips, are left out.", "A reflectance is a flat surface's at normal incidence, and the colour is that of its mirror reflection in daylight. They and ε are means over polarisations. The film is free-standing and has that mean ε, and the sunlight is AM1.5G. The sphere is far smaller than the wavelength, and a value for a range is a mean over photon energy.", "The lowest plasmon is taken as the first energy at which ε₁ rises through zero with an ε₂ under 2, or under 5 if that zero is sharp. The strongest peak of energy loss can lie far higher. Over 8 eV ε₁ often grazes zero, so the plasmon can be many eV wide, and another zero could have counted. Its energy hasn't been tested against measurement."], "values": {"unscreened_plasma_energy_of_free_electrons_eV": 1.12, "least_unscreened_plasma_energy_over_polarisations_eV": 0.99, "polarisation_of_plasmon_and_onset": "along c", "lowest_plasmon_eV": 11.43, "interband_onset_eV": null, "reflectance_percent": {"450 nm": 51, "550 nm": 53, "633 nm": 49, "650 nm": 48}, "permittivity_at_633_nm": {"ε1": 17, "ε2": 20}, "interband_ε2": {"0.5 eV": 9.0, "0.75 eV": 5.7, "1 eV": 3.9, "1.25 eV": 5.5, "1.5 eV": 8.3, "2 eV": 22, "3 eV": 10, "5 eV": 5.8}, "colour_CIELAB": {"L*": 78, "a*": -5, "b*": 1, "C*": 5}, "sunlight_absorbed_by_an_opaque_piece_percent": 56, "daylight_through_a_10_nm_film_percent": 19, "width_of_hyperbolic_range_eV": 0.0, "absorption_of_a_small_sphere_in_water_um2_per_um3": {"400 to 700 nm": 16, "700 to 1350 nm": 2.3}, "mean_interband_ε2_from_800_to_2500_nm": 6.0}, "structure": {"cell": {"a": 8.176, "c": 15.057}, "sites": [["Ca", "4d", 0, 0.5, 0.25], ["Ca", "8i", 0.1603, 0.1603, 0.0993], ["Ca", "8i", 0.1775, 0.1775, 0.3917], ["Sn", "4c", 0, 0.5, 0], ["Sn", "8i", 0.1253, 0.1253, 0.7446], ["F", "2a", 0, 0, 0]], "relaxed_in": "r²SCAN", "starting_structure": "a guess, made by putting other elements into another crystal's structure, and relaxing or resizing it with learned potentials"}, "ground_state": {"method": "r²SCAN", "program": "dft", "energy_above_hull_meV_per_atom": 5, "magnetic_order": "none"}, "notes_on_the_results": {"notes": ["The free electrons' plasma energy is 1.12 eV (1.0 across c and 1.4 along c). The plasmon is given for light polarised along c, where the crystal conducts best. That polarisation's ε₁ first rises through zero at 0.68 eV, but with an ε₂ of 6.8 that is too damped to count as a plasmon. The lowest zero that is sharp, or has little loss, is the plasmon at 11.43 eV.", "Up to 8 eV, the mean ε₂ of the transitions between bands has a local peak of 23 at 2.2 eV. For light polarised along c, the ε₂ of the transitions between bands is already over 1 at 0.3 eV, the lowest energy that is looked at, so no onset is given. A clear window, in which it stays under 1 just above the plasmon, is looked for only where the plasmon lies under 5 eV.", "At 633 nm, depending on the polarisation, it reflects 51% across c and 46% along c, a contrast of 5 points.", "The absorption of a small sphere of it in water has no strong, clear peak between 0.5 and 5 eV, but rises to 79 μm² per μm³ by 5 eV. The sphere's plasmon needs ε₁ near −3.5 and a small ε₂.", "From 0.3 eV, the lowest energy that is looked at, to 0.68 eV, ε₁ is negative for one polarisation and positive for another, and that is the widest of several such stretches. But to count as hyperbolic it has to be larger in size than ε₂ in both, and no such range is 0.05 eV wide. Within that stretch it comes nearest at 0.38 eV, where ε is 7.8 + 9.0i across c and −15 + 19i along c."]}, "run_times": {"this_property": ["r²SCAN single point with independent-particle optics (17 atoms, 147 k-points, 282 bands, k·p interpolation between the k-points): 5.5 min on 4 vCPUs (AMD EPYC)."]}}